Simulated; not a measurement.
{"series": "A free film of a compound in the phase polar orthorhombic (Pca2₁) with (101) faces, 8 layers of cations thick, at its crystal's own lattice, with 2 × (H2O taken up) on each face of the cell, with 1 × (H⁺ taken off on the polarisation's positive face and H⁺ added on its negative one) in the cell", "what_changes": "the compound", "about": "These values are gathered from the members' own records, and the series may have further members that aren't given here. A pair of members is compared in the methods that have both. The methods disagree on it if two put it in opposite orders, each by more than any stated margin, and it's otherwise too close to tell if one is within that margin. Signs are counted likewise. A percentage is null where the mean size is within the margin. Agreement between methods doesn't show that they're right.", "quantities": [{"quantity": "the mean surface energy of its two faces, against free H2O at 0 K, in J/m²", "methods_and_checks": ["Single points, in VASP unless another code is named, on r²SCAN+rVV10 structures that the learned potential PET-MAD searched, at 0 K with static nuclei. One-shot HSE06 is HSE06's energy and levels on r²SCAN+rVV10's orbitals, without self-consistency. It hasn't been checked against measurements. A search with twice the effort, from another seed, found a lower form, by over 0.02 J/m², in 3 of 34 films with an ending or moved ions that keep their phase. The largest gain was 0.09 J/m², or 8% of their mean surface energy. The records give the forms so found, but a film with no such start may have missed as much."], "members": [{"member": "HfO2", "note": "The bare film that its change counts from is only metastable, 0.27 J/m² over one that has left the phase, in r²SCAN+rVV10.", "r²SCAN+rVV10": 0.366, "r²SCAN": 0.227, "PBEsol": 0.191, "LDA": 0.118, "one-shot HSE06": 0.228}, {"member": "ZrO2", "note": "The bare film that its change counts from is only metastable, 0.24 J/m² over one that has left the phase, in r²SCAN+rVV10.", "r²SCAN+rVV10": 0.337, "r²SCAN": 0.215, "PBEsol": 0.193, "LDA": 0.13, "one-shot HSE06": 0.231}, {"member": "Hf0.5Zr0.5O2", "note": "The bare film that its change counts from is only metastable, 0.21 J/m² over one that has left the phase, in r²SCAN+rVV10.", "r²SCAN+rVV10": 0.351, "r²SCAN": 0.222, "PBEsol": 0.194, "LDA": 0.129, "one-shot HSE06": 0.232}], "agreement": {"margin": 0.02, "all methods": {"on_each_member's_sign": {"agree": 3, "disagree": 0}, "on_each_pair's_order": {"agree": 0, "disagree": 0, "too_close_to_tell": 3}}, "r²SCAN against r²SCAN+rVV10": {"on_each_member's_sign": {"agree": 3, "disagree": 0}, "on_each_pair's_order": {"agree": 0, "disagree": 0, "too_close_to_tell": 3}, "mean_difference": -0.13, "mean_absolute_difference_as_percent_of_the_mean_size": 37.0, "mean_absolute_difference_in_changes_between_members_as_percent_of_their_mean_size": null}, "PBEsol against r²SCAN+rVV10": {"on_each_member's_sign": {"agree": 3, "disagree": 0}, "on_each_pair's_order": {"agree": 0, "disagree": 0, "too_close_to_tell": 3}, "mean_difference": -0.159, "mean_absolute_difference_as_percent_of_the_mean_size": 45.2, "mean_absolute_difference_in_changes_between_members_as_percent_of_their_mean_size": null}, "LDA against r²SCAN+rVV10": {"on_each_member's_sign": {"agree": 3, "disagree": 0}, "on_each_pair's_order": {"agree": 0, "disagree": 0, "too_close_to_tell": 3}, "mean_difference": -0.226, "mean_absolute_difference_as_percent_of_the_mean_size": 64.2, "mean_absolute_difference_in_changes_between_members_as_percent_of_their_mean_size": null}, "one-shot HSE06 against r²SCAN+rVV10": {"on_each_member's_sign": {"agree": 3, "disagree": 0}, "on_each_pair's_order": {"agree": 0, "disagree": 0, "too_close_to_tell": 3}, "mean_difference": -0.121, "mean_absolute_difference_as_percent_of_the_mean_size": 34.4, "mean_absolute_difference_in_changes_between_members_as_percent_of_their_mean_size": null}}}, {"quantity": "the film's energy over the compound's usual crystal, against free H2O at 0 K, in meV per cation", "methods_and_checks": ["Single points, in VASP unless another code is named, on r²SCAN+rVV10 structures that the learned potential PET-MAD searched, at 0 K with static nuclei. One-shot HSE06 is HSE06's energy and levels on r²SCAN+rVV10's orbitals, without self-consistency. It hasn't been checked against measurements. A search with twice the effort, from another seed, found a lower form, by over 0.02 J/m², in 3 of 34 films with an ending or moved ions that keep their phase. The largest gain was 0.09 J/m², or 8% of their mean surface energy. The records give the forms so found, but a film with no such start may have missed as much."], "members": [{"member": "HfO2", "note": "The bare film that its change counts from is only metastable, 0.27 J/m² over one that has left the phase, in r²SCAN+rVV10.", "r²SCAN+rVV10": 148.6, "r²SCAN": 126.1, "PBEsol": 114.3, "LDA": 82.1, "one-shot HSE06": 136.7}, {"member": "ZrO2", "note": "The bare film that its change counts from is only metastable, 0.24 J/m² over one that has left the phase, in r²SCAN+rVV10.", "r²SCAN+rVV10": 132.2, "r²SCAN": 112.2, "PBEsol": 108.2, "LDA": 77.7, "one-shot HSE06": 129.1}, {"member": "Hf0.5Zr0.5O2", "note": "The bare film that its change counts from is only metastable, 0.21 J/m² over one that has left the phase, in r²SCAN+rVV10.", "r²SCAN+rVV10": 139.4, "r²SCAN": 118.4, "PBEsol": 111.0, "LDA": 80.4, "one-shot HSE06": 132.8}], "agreement": {"margin": 3.0, "all methods": {"on_each_member's_sign": {"agree": 3, "disagree": 0}, "on_each_pair's_order": {"agree": 1, "disagree": 0, "too_close_to_tell": 2}}, "r²SCAN against r²SCAN+rVV10": {"on_each_member's_sign": {"agree": 3, "disagree": 0}, "on_each_pair's_order": {"agree": 3, "disagree": 0}, "mean_difference": -21.2, "mean_absolute_difference_as_percent_of_the_mean_size": 15.1, "mean_absolute_difference_in_changes_between_members_as_percent_of_their_mean_size": 15.2}, "PBEsol against r²SCAN+rVV10": {"on_each_member's_sign": {"agree": 3, "disagree": 0}, "on_each_pair's_order": {"agree": 2, "disagree": 0, "too_close_to_tell": 1}, "mean_difference": -28.9, "mean_absolute_difference_as_percent_of_the_mean_size": 20.6, "mean_absolute_difference_in_changes_between_members_as_percent_of_their_mean_size": 62.8}, "LDA against r²SCAN+rVV10": {"on_each_member's_sign": {"agree": 3, "disagree": 0}, "on_each_pair's_order": {"agree": 1, "disagree": 0, "too_close_to_tell": 2}, "mean_difference": -60.0, "mean_absolute_difference_as_percent_of_the_mean_size": 42.8, "mean_absolute_difference_in_changes_between_members_as_percent_of_their_mean_size": 73.2}, "one-shot HSE06 against r²SCAN+rVV10": {"on_each_member's_sign": {"agree": 3, "disagree": 0}, "on_each_pair's_order": {"agree": 3, "disagree": 0}, "mean_difference": -7.2, "mean_absolute_difference_as_percent_of_the_mean_size": 5.1, "mean_absolute_difference_in_changes_between_members_as_percent_of_their_mean_size": 53.7}}}, {"quantity": "the film's gap, in eV", "methods_and_checks": ["Single points, in VASP unless another code is named, on r²SCAN+rVV10 structures that the learned potential PET-MAD searched, at 0 K with static nuclei. One-shot HSE06 is HSE06's energy and levels on r²SCAN+rVV10's orbitals, without self-consistency. The crystals' ionisation energies in HSE06, one-shot or self-consistent, against 9 from photoemission on oxides and GaN: 7% off on average (our mark is 10%), and 3 are too large in size; the changes between them are 71% off (mark 50%), and 24 of 27 go the right way. This missed our marks. A search with twice the effort, from another seed, found a lower form, by over 0.02 J/m², in 3 of 34 films with an ending or moved ions that keep their phase. The largest gain was 0.09 J/m², or 8% of their mean surface energy. The records give the forms so found, but a film with no such start may have missed as much. With hydrogen on the faces, the levels depend on which of several nearly tied arrangements is lowest. In 33 of our first 94 watered films with several forms, those within 0.1 eV of each other differed by over 0.5 eV in the vacuum's step, and by up to 1.9 eV, or 30% of an ionisation energy. One-shot gaps are wider than self-consistent ones by 10% in TiO2, 32% in CeO2, and within 5% of them in our other compounds that had both."], "members": [{"member": "HfO2", "note": "The bare film that its change counts from is only metastable, 0.27 J/m² over one that has left the phase, in r²SCAN+rVV10.", "r²SCAN+rVV10": 4.52, "one-shot HSE06": 5.32}, {"member": "ZrO2", "note": "The bare film that its change counts from is only metastable, 0.24 J/m² over one that has left the phase, in r²SCAN+rVV10.", "r²SCAN+rVV10": 4.35, "one-shot HSE06": 5.56}, {"member": "Hf0.5Zr0.5O2", "note": "The bare film that its change counts from is only metastable, 0.21 J/m² over one that has left the phase, in r²SCAN+rVV10.", "r²SCAN+rVV10": 4.29, "one-shot HSE06": 5.53}], "agreement": {"margin": 0.05, "one-shot HSE06 against r²SCAN+rVV10": {"on_each_member's_sign": {"agree": 3, "disagree": 0}, "on_each_pair's_order": {"agree": 0, "disagree": 2, "too_close_to_tell": 1}, "mean_difference": 1.08, "mean_absolute_difference_as_percent_of_the_mean_size": 24.7, "mean_absolute_difference_in_changes_between_members_as_percent_of_their_mean_size": 191.3}}}, {"quantity": "the crystal's ionisation energy through the film's faces, as their mean, in eV", "methods_and_checks": ["Single points, in VASP unless another code is named, on r²SCAN+rVV10 structures that the learned potential PET-MAD searched, at 0 K with static nuclei. One-shot HSE06 is HSE06's energy and levels on r²SCAN+rVV10's orbitals, without self-consistency. The crystals' ionisation energies in HSE06, one-shot or self-consistent, against 9 from photoemission on oxides and GaN: 7% off on average (our mark is 10%), and 3 are too large in size; the changes between them are 71% off (mark 50%), and 24 of 27 go the right way. This missed our marks. A search with twice the effort, from another seed, found a lower form, by over 0.02 J/m², in 3 of 34 films with an ending or moved ions that keep their phase. The largest gain was 0.09 J/m², or 8% of their mean surface energy. The records give the forms so found, but a film with no such start may have missed as much. With hydrogen on the faces, the levels depend on which of several nearly tied arrangements is lowest. In 33 of our first 94 watered films with several forms, those within 0.1 eV of each other differed by over 0.5 eV in the vacuum's step, and by up to 1.9 eV, or 30% of an ionisation energy. One-shot gaps are wider than self-consistent ones by 10% in TiO2, 32% in CeO2, and within 5% of them in our other compounds that had both."], "members": [{"member": "HfO2", "note": "The bare film that its change counts from is only metastable, 0.27 J/m² over one that has left the phase, in r²SCAN+rVV10.", "r²SCAN+rVV10": 6.21, "one-shot HSE06": 6.97}, {"member": "ZrO2", "note": "The bare film that its change counts from is only metastable, 0.24 J/m² over one that has left the phase, in r²SCAN+rVV10.", "r²SCAN+rVV10": 6.18, "one-shot HSE06": 6.92}, {"member": "Hf0.5Zr0.5O2", "note": "The bare film that its change counts from is only metastable, 0.21 J/m² over one that has left the phase, in r²SCAN+rVV10.", "r²SCAN+rVV10": 6.15, "one-shot HSE06": 6.9}], "agreement": {"margin": 0.05, "one-shot HSE06 against r²SCAN+rVV10": {"on_each_member's_sign": {"agree": 3, "disagree": 0}, "on_each_pair's_order": {"agree": 1, "disagree": 0, "too_close_to_tell": 2}, "mean_difference": 0.75, "mean_absolute_difference_as_percent_of_the_mean_size": 12.1, "mean_absolute_difference_in_changes_between_members_as_percent_of_their_mean_size": null}}}, {"quantity": "the energy of the change from the bare film, against free H2O at 0 K, in eV for the whole cell", "methods_and_checks": ["Single points, in VASP unless another code is named, on r²SCAN+rVV10 structures that the learned potential PET-MAD searched, at 0 K with static nuclei. One-shot HSE06 is HSE06's energy and levels on r²SCAN+rVV10's orbitals, without self-consistency. It hasn't been checked against measurements. A search with twice the effort, from another seed, found a lower form, by over 0.02 J/m², in 3 of 34 films with an ending or moved ions that keep their phase. The largest gain was 0.09 J/m², or 8% of their mean surface energy. The records give the forms so found, but a film with no such start may have missed as much."], "members": [{"member": "HfO2", "note": "The bare film that its change counts from is only metastable, 0.27 J/m² over one that has left the phase, in r²SCAN+rVV10.", "r²SCAN+rVV10": -9.105, "r²SCAN": -8.503, "PBEsol": -8.081, "LDA": -9.487, "one-shot HSE06": -7.736}, {"member": "ZrO2", "note": "The bare film that its change counts from is only metastable, 0.24 J/m² over one that has left the phase, in r²SCAN+rVV10.", "r²SCAN+rVV10": -8.361, "r²SCAN": -7.804, "PBEsol": -7.363, "LDA": -8.762, "one-shot HSE06": -7.172}, {"member": "Hf0.5Zr0.5O2", "note": "The bare film that its change counts from is only metastable, 0.21 J/m² over one that has left the phase, in r²SCAN+rVV10.", "r²SCAN+rVV10": -8.527, "r²SCAN": -7.943, "PBEsol": -7.523, "LDA": -8.851, "one-shot HSE06": -7.217}], "agreement": {"margin": 0.03, "all methods": {"on_each_member's_sign": {"agree": 3, "disagree": 0}, "on_each_pair's_order": {"agree": 3, "disagree": 0}}, "r²SCAN against r²SCAN+rVV10": {"on_each_member's_sign": {"agree": 3, "disagree": 0}, "on_each_pair's_order": {"agree": 3, "disagree": 0}, "mean_difference": 0.581, "mean_absolute_difference_as_percent_of_the_mean_size": 6.7, "mean_absolute_difference_in_changes_between_members_as_percent_of_their_mean_size": 6.0}, "PBEsol against r²SCAN+rVV10": {"on_each_member's_sign": {"agree": 3, "disagree": 0}, "on_each_pair's_order": {"agree": 3, "disagree": 0}, "mean_difference": 1.01, "mean_absolute_difference_as_percent_of_the_mean_size": 11.6, "mean_absolute_difference_in_changes_between_members_as_percent_of_their_mean_size": 3.5}, "LDA against r²SCAN+rVV10": {"on_each_member's_sign": {"agree": 3, "disagree": 0}, "on_each_pair's_order": {"agree": 3, "disagree": 0}, "mean_difference": -0.369, "mean_absolute_difference_as_percent_of_the_mean_size": 4.3, "mean_absolute_difference_in_changes_between_members_as_percent_of_their_mean_size": 10.3}, "one-shot HSE06 against r²SCAN+rVV10": {"on_each_member's_sign": {"agree": 3, "disagree": 0}, "on_each_pair's_order": {"agree": 3, "disagree": 0}, "mean_difference": 1.29, "mean_absolute_difference_as_percent_of_the_mean_size": 14.9, "mean_absolute_difference_in_changes_between_members_as_percent_of_their_mean_size": 24.2}}}, {"quantity": "the mean surface stress, in N/m", "methods_and_checks": ["Single points, in VASP unless another code is named, on r²SCAN+rVV10 structures that the learned potential PET-MAD searched, at 0 K with static nuclei. One-shot HSE06 is HSE06's energy and levels on r²SCAN+rVV10's orbitals, without self-consistency. It hasn't been checked against measurements. A search with twice the effort, from another seed, found a lower form, by over 0.02 J/m², in 3 of 34 films with an ending or moved ions that keep their phase. The largest gain was 0.09 J/m², or 8% of their mean surface energy. The records give the forms so found, but a film with no such start may have missed as much."], "members": [{"member": "HfO2", "note": "The bare film that its change counts from is only metastable, 0.27 J/m² over one that has left the phase, in r²SCAN+rVV10.", "r²SCAN+rVV10": 0.82}, {"member": "ZrO2", "note": "The bare film that its change counts from is only metastable, 0.24 J/m² over one that has left the phase, in r²SCAN+rVV10.", "r²SCAN+rVV10": 1.03}, {"member": "Hf0.5Zr0.5O2", "note": "The bare film that its change counts from is only metastable, 0.21 J/m² over one that has left the phase, in r²SCAN+rVV10.", "r²SCAN+rVV10": 1.05}]}, {"quantity": "the vacuum's level beside the polarisation's negative face, over that beside its positive one, in eV", "methods_and_checks": ["Single points, in VASP unless another code is named, on r²SCAN+rVV10 structures that the learned potential PET-MAD searched, at 0 K with static nuclei. One-shot HSE06 is HSE06's energy and levels on r²SCAN+rVV10's orbitals, without self-consistency. It hasn't been checked against measurements. A search with twice the effort, from another seed, found a lower form, by over 0.02 J/m², in 3 of 34 films with an ending or moved ions that keep their phase. The largest gain was 0.09 J/m², or 8% of their mean surface energy. The records give the forms so found, but a film with no such start may have missed as much. With hydrogen on the faces, the levels depend on which of several nearly tied arrangements is lowest. In 33 of our first 94 watered films with several forms, those within 0.1 eV of each other differed by over 0.5 eV in the vacuum's step, and by up to 1.9 eV, or 30% of an ionisation energy."], "members": [{"member": "HfO2", "note": "The bare film that its change counts from is only metastable, 0.27 J/m² over one that has left the phase, in r²SCAN+rVV10.", "r²SCAN+rVV10": -1.46, "r²SCAN": -1.46, "PBEsol": -1.33, "LDA": -1.29}, {"member": "ZrO2", "note": "The bare film that its change counts from is only metastable, 0.24 J/m² over one that has left the phase, in r²SCAN+rVV10.", "r²SCAN+rVV10": -1.01, "r²SCAN": -1.01, "PBEsol": -0.92, "LDA": -0.91}, {"member": "Hf0.5Zr0.5O2", "note": "The bare film that its change counts from is only metastable, 0.21 J/m² over one that has left the phase, in r²SCAN+rVV10.", "r²SCAN+rVV10": -1.26, "r²SCAN": -1.27, "PBEsol": -1.16, "LDA": -1.14}], "agreement": {"margin": 0.05, "all methods": {"on_each_member's_sign": {"agree": 3, "disagree": 0}, "on_each_pair's_order": {"agree": 3, "disagree": 0}}, "r²SCAN against r²SCAN+rVV10": {"on_each_member's_sign": {"agree": 3, "disagree": 0}, "on_each_pair's_order": {"agree": 3, "disagree": 0}, "mean_difference": -0.00333, "mean_absolute_difference_as_percent_of_the_mean_size": 0.3, "mean_absolute_difference_in_changes_between_members_as_percent_of_their_mean_size": 2.2}, "PBEsol against r²SCAN+rVV10": {"on_each_member's_sign": {"agree": 3, "disagree": 0}, "on_each_pair's_order": {"agree": 3, "disagree": 0}, "mean_difference": 0.107, "mean_absolute_difference_as_percent_of_the_mean_size": 8.6, "mean_absolute_difference_in_changes_between_members_as_percent_of_their_mean_size": 8.9}, "LDA against r²SCAN+rVV10": {"on_each_member's_sign": {"agree": 3, "disagree": 0}, "on_each_pair's_order": {"agree": 3, "disagree": 0}, "mean_difference": 0.13, "mean_absolute_difference_as_percent_of_the_mean_size": 10.5, "mean_absolute_difference_in_changes_between_members_as_percent_of_their_mean_size": 15.6}}}, {"quantity": "the polar shift in the film's middle, as a percentage of the crystal's", "methods_and_checks": ["Single points, in VASP unless another code is named, on r²SCAN+rVV10 structures that the learned potential PET-MAD searched, at 0 K with static nuclei. One-shot HSE06 is HSE06's energy and levels on r²SCAN+rVV10's orbitals, without self-consistency. It hasn't been checked against measurements. A search with twice the effort, from another seed, found a lower form, by over 0.02 J/m², in 3 of 34 films with an ending or moved ions that keep their phase. The largest gain was 0.09 J/m², or 8% of their mean surface energy. The records give the forms so found, but a film with no such start may have missed as much. With hydrogen on the faces, the levels depend on which of several nearly tied arrangements is lowest. In 33 of our first 94 watered films with several forms, those within 0.1 eV of each other differed by over 0.5 eV in the vacuum's step, and by up to 1.9 eV, or 30% of an ionisation energy."], "members": [{"member": "HfO2", "note": "The bare film that its change counts from is only metastable, 0.27 J/m² over one that has left the phase, in r²SCAN+rVV10.", "r²SCAN+rVV10": 102.0}, {"member": "ZrO2", "note": "The bare film that its change counts from is only metastable, 0.24 J/m² over one that has left the phase, in r²SCAN+rVV10.", "r²SCAN+rVV10": 104.0}, {"member": "Hf0.5Zr0.5O2", "note": "The bare film that its change counts from is only metastable, 0.21 J/m² over one that has left the phase, in r²SCAN+rVV10.", "r²SCAN+rVV10": 106.0}]}]}